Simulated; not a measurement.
{"formula": "CsRbZrCl6", "space_group": "P-31c", "property": "effective masses", "method": {"name": "r²SCAN+rVV10 without spin–orbit coupling or phonons, as the bare bands' conductivity masses, averaged over each edge's carriers at 300 K", "program": "The DFT code and BoltzTraP2 26.3.1"}, "notes": ["A carrier's mass is the harmonic mean over directions.", "The distance to the next band is the least at one k-point, among the states within 0.1 eV of the edge.", "A density-of-states mass gives the effective density of states at 300 K, and can lie under the conductivity mass where a band isn't parabolic.", "The remaining notes are on the crystal's structure and ground state.", "The gap of a halide in r²SCAN+rVV10 is typically 25 to 35% too narrow, by our tests."], "caution": "Some of these results are doubtful; see the notes after them.", "values": {"electron_mass_mₑ": 19, "electron_masses_by_direction_mₑ": {"in the ab plane": 22, "along c": 15}, "electron_density_of_states_mass_mₑ": 14, "effective_density_of_conduction_states_at_300_K_per_cm3": 1.2e+21, "conduction_bottom_at": "Γ", "distance_to_the_next_conduction_band_eV": 0.0, "hole_mass_mₑ": 5.8, "hole_masses_by_direction_mₑ": {"in the ab plane": 11, "along c": 3.0}, "hole_density_of_states_mass_mₑ": 11, "effective_density_of_valence_states_at_300_K_per_cm3": 8.7e+20, "valence_top_at": "Γ", "distance_to_the_next_valence_band_eV": 0.0}, "structure": {"cell": {"a": 7.959, "c": 11.674}, "sites": [["Cs", "2b", 0, 0, 0], ["Rb", "2c", "1/3", "2/3", 0.25], ["Zr", "2d", "2/3", "1/3", 0.25], ["Cl", "12i", 0.0748, 0.4159, 0.6282]], "relaxed_in": "r²SCAN+rVV10", "starting_structure": "a calculated one from the Alexandria database"}, "ground_state": {"method": "r²SCAN+rVV10", "program": "dft", "energy_above_hull_meV_per_atom": 90, "magnetic_order": "none"}, "notes_on_the_results": {"on_the_method": {"known_error": "We have no test on bands as narrow as its electrons' and holes', whose masses depend strongly on the functional, and whose real carriers often hop as small polarons."}}, "run_times": {"this_property": ["r²SCAN+rVV10 single point with band energies, 6 runs (18 atoms, 18 k-points): from 9 s (bands at 16 k-points) to 74 s (bands at 320 k-points) on 16 vCPUs, summing to 2.2 min.", "BoltzTraP2, band interpolation and Boltzmann transport (18 atoms, 16 bands, 361 irreducible k-points): 7 s on 4 vCPUs (AMD EPYC).", "Together these used 36 vCPU-minutes."]}}